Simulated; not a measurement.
{"formula": "Mg4Sn5", "space_group": "I4/mmm", "property": "plasma frequency and Fermi velocity", "method": {"name": "r²SCAN", "program": "The DFT code and BoltzTraP2 26.3.1", "known_error": "In our tests on 28 metals, its plasma frequencies missed the measured ones by 13% in the median and were mostly too high, most of all in the magnets Fe and FeSn, at 1.7 and 2.6 times the measured."}, "notes": ["BoltzTraP2 interpolated the bands from 1595 irreducible k-points. The sums over the Fermi surface are at 300 K, without spin–orbit coupling. The plasma frequency is Drude's, unscreened. All electrons are taken to have one mean free path λ, which isn't calculated. Correlations that make electrons heavier are left out.", "The remaining notes are on the crystal's structure and ground state.", "r²SCAN puts grey tin, the reference for Sn, about 0.1 eV per atom too far below white tin, the metal (against the real difference in Mehl et al., arXiv:2010.07168). So a metal's formation energy can be about 0.1 eV too high for each Sn atom, as our fit to measured intermetallics also finds, with a wide scatter. That changes its energy above the hull only where elemental Sn is a competing phase."], "structure": {"cell": {"a": 10.03, "c": 4.324}, "sites": [["Mg", "8h", 0.335, 0.335, 0], ["Sn", "2a", 0, 0, 0], ["Sn", "8i", 0.3224, 0, 0]], "relaxed_in": "r²SCAN", "starting_structure": "a calculated one from the Alexandria database"}, "values": {"plasma_frequency_eV": 6.59, "rms_fermi_velocity_1e5_m_per_s": 9.3, "resistivity_times_mean_free_path_1e-16_ohm_m2": 11.3, "lowest_plasma_frequency_eV": 5.99, "highest_plasma_frequency_eV": 6.86, "resistivity_times_mean_free_path_along_best_axis_1e-16_ohm_m2": 10.8, "resistivity_times_mean_free_path_along_worst_axis_1e-16_ohm_m2": 12.5}, "ground_state": {"method": "r²SCAN", "program": "dft", "energy_above_hull_meV_per_atom": 180, "magnetic_order": "none"}, "notes_on_the_results": {"notes": ["The plasma frequency is 6.86 eV in the ab plane and 5.99 along c, with a root mean square of 6.59. On their own k-mesh, these sums have 0.46 states per eV and atom at the Fermi level.", "The resistivity times λ is 10.8 × 10⁻¹⁶ Ω m² in the ab plane and 12.5 along c, with a harmonic mean of 11.3."]}, "run_times": {"this_property": ["r²SCAN single point with band energies (9 atoms, 192 k-points, bands at 48 k-points): 15 s on 4 vCPUs (Intel Xeon).", "r²SCAN single point with band energies, 8 runs (9 atoms, 192 k-points): from 8 s (bands at 110 k-points) to 38 s (bands at 1,595 k-points) on 16 vCPUs, summing to 2.4 min.", "BoltzTraP2, band interpolation and Boltzmann transport, 5 runs (9 atoms): from 11 s (7 bands, 48 irreducible k-points) to 28 s (7 bands, 1,595 irreducible k-points) on 4 vCPUs (Intel Xeon), summing to 89 s.", "Together these used 46 vCPU-minutes."]}}